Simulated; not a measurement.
{"formula": "VRhPd", "space_group": "I4mm", "property": "relaxed structure and formation energy", "method": {"name": "r²SCAN", "program": "dft", "known_error": "On magnetic metals in our tests, it missed measured formation enthalpies by 0.08 eV per atom and volumes by 2% on average. Its competing phases and elements may have used any of our builds. Put on one zero, their energies agreed within 0.13 meV per atom in nine of ten, but about one magnetic run in fifty ended in another state."}, "notes": ["A learned potential took the relaxation's first steps, and DFT finished it. No distortion of lower symmetry was looked for, except any that an order of spins or orbitals brings, so the crystal may be unstable against one.", "The hull is built from a list of measured and predicted phases of these elements, in the same method. Most of those were relaxed by a learned potential and then loosely by DFT, which in a few left the potential's cell as it was.", "In our tests the cohesive energies of 22 transition metals missed by 0.4 eV per atom on average, and a compound carries its elements' errors in proportion.", "The states at the Fermi level are averaged over about 0.1 eV.", "The formation energy is relative to bcc V, fcc Rh and fcc Pd (ferromagnetic in r²SCAN, unlike the real metal; the moments lower that metal by about 10 meV per Pd atom).", "Our list of phases has no other structure of this formula, so none was compared.", "A non-collinear magnetic order, of which none was calculated, may be lower.", "r²SCAN can give a metal moments that are too large, or that the real one lacks, and can choose the wrong order."], "caution": "Some of these results are doubtful; see the notes after them.", "values": {"formation_energy_eV_per_atom": -0.305, "energy_above_hull_meV_per_atom": 67, "cohesive_energy_eV_per_atom": 5.04, "band_gap_eV": 0.0, "states_at_fermi_level_per_eV_per_atom": 0.72, "unenhanced_sommerfeld_coefficient_mJ_per_K2_per_mol_of_atoms": 1.69, "density_g_per_cm3": 10.27, "volume_Å3_per_atom": 14.03, "magnetic_order": "antiferromagnetic", "kind_of_order_is_decided_in_this_method": true, "net_moment_μB_per_formula_unit": 0.0, "dimensions_of_bonding": 3, "is_polar": true, "nearest_neighbours_Å": {"V–Rh": 2.54, "V–Pd": 2.68}, "neighbours": {"V": "4 Rh at 2.54 Å, 4 Pd at 2.68 Å and 4 V at 2.75 Å [cuboctahedron]", "Rh": "4 V at 2.54 Å, 4 Rh at 2.75 Å and 4 Pd at 2.84 Å [cuboctahedron]", "Pd": "4 V at 2.68 Å, 4 Pd at 2.75 Å and 4 Rh at 2.84 Å [cuboctahedron]"}, "lowest_mixture_of_other_formulas": [{"formula": "VPd2", "space_group": "Immm", "share_of_atoms": 0.5, "formation_energy_eV_per_atom": -0.314, "structure_is_from": "the Materials Project"}, {"formula": "VRh3", "space_group": "P6_3/mmc", "share_of_atoms": 0.333, "formation_energy_eV_per_atom": -0.424, "structure_is_from": "the Materials Project"}, {"formula": "VRh", "space_group": "Cmmm", "share_of_atoms": 0.167, "formation_energy_eV_per_atom": -0.442, "structure_is_from": "the Materials Project"}], "energy_above_that_mixture_meV_per_atom": 67}, "structure": {"cell": {"a": 2.752, "c": 11.119}, "sites": [["V", "2a", 0, 0, 0], ["Rh", "2a", 0, 0, 0.3525], ["Pd", "2a", 0, 0, 0.6661]], "relaxed_in": "r²SCAN", "before_relaxation": {"source": "a calculated one from the Alexandria database", "space_group": "I4mm", "cell": {"a": 2.746, "c": 11.35}, "sites": [["V", "2a", 0, 0, 0], ["Rh", "2a", 0, 0, 0.3506], ["Pd", "2a", 0, 0, 0.6654]]}}, "notes_on_the_results": {"notes": ["The VRh₃ in the mixture lies 9 meV per atom below a measured form, which is in space group Pm-3m (COD 1523066).", "In its magnetic order, a distortion strains the crystal by up to 0.2% and shifts atoms by up to 0.02 Å, which is averaged out in the structure that is given."]}, "run_times": {"relaxation_and_ground_state": ["The learned potential PET-OMat, first guess at the structure, which DFT may not use (3 atoms): 8 s on 4 vCPUs (AMD EPYC).", "r²SCAN single point, 12 runs: from 6 s (3 atoms, 1,125 k-points, light settings) to 59 s (6 atoms, 972 k-points, spin-polarised) on 4 vCPUs (Intel Xeon), summing to 5.4 min.", "r²SCAN single point, 7 runs (spin-polarised): from 16 s (12 atoms, 288 k-points, light settings) to 88 s (12 atoms, 1,600 k-points) on 16 vCPUs, summing to 3.8 min.", "r²SCAN relaxation, 2 runs (3 atoms, 1,125 k-points, 6 steps): 21 s and 23 s (spin-polarised) on 4 vCPUs (Intel Xeon).", "r²SCAN relaxation, 7 runs: from 11 s (3 atoms, 5,400 k-points, 5 steps) to 51 s (12 atoms, 240 k-points, spin-polarised, 5 steps) on 16 vCPUs, summing to 3.7 min.", "r²SCAN relaxation (6 atoms, 480 k-points, spin-polarised, 8 steps): 2.9 min on 16 vCPUs (Intel Xeon).", "r²SCAN single point with band energies (12 atoms, 1,600 k-points, bands at 204 k-points, spin-polarised): 2.2 min on 16 vCPUs (AMD EPYC).", "Together these used 3.8 vCPU-hours."]}}